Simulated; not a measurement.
{"formula": "FeNiPt3", "space_group": "C2/c", "property": "electric field gradients and quadrupole couplings", "method": {"name": "r²SCAN", "program": "our DFT code", "known_error": "These runs use our DFT code's usual PAW data, as the ground state did."}, "notes": ["The gradients are for atoms at rest. Vzz is the tensor's principal value of largest size. A coupling is the size of eQVzz/h, for the isotope's tabulated quadrupole moment Q (Stone, IAEA, INDC(NDS)-0833, 2021). A site's number counts its element's sites in the structure's order.", "Spin–orbit coupling is left out, which can move the gradients at and beside Pt. In our tests it moved some heavy elements' by next to nothing, and Bi's in Bi₂Se₃ by over half.", "The gradients are those of the magnetic state, whose order, uneven filling of the orbitals or slight distortion can give a site a gradient or an asymmetry that the structure's symmetry forbids. Where it makes a site's atoms differ, the largest is given. An NQR line leaves out the hyperfine field of that order, which would split it.", "The remaining notes are on the crystal's structure and ground state.", "r²SCAN puts the magnetic metals Cr, Fe and Co too low in energy beside many of their compounds, so one that has been made can seem unstable, most of all where that element is among its competing phases.", "r²SCAN can give a metal moments that are too large, or that the real one lacks, and can choose the wrong order."], "caution": "Some of these results are doubtful; see the notes after them.", "values": {"sites": {"Fe": {"Vzz_1e21_V_per_m2": -2.78, "asymmetry": 0.16}, "Ni": {"Vzz_1e21_V_per_m2": 2.13, "asymmetry": 0.23, "isotope": "61Ni", "quadrupole_coupling_size_MHz": 8.36, "highest_NQR_line_MHz": 4.22}, "Pt1": {"Vzz_1e21_V_per_m2": -4.54, "asymmetry": 0.03, "Vzz_axis": "towards a neighbouring Pt"}, "Pt2": {"Vzz_1e21_V_per_m2": 7.33, "asymmetry": 0.05, "Vzz_axis": "at 47° to its shortest bond (to Fe)"}, "Pt3": {"Vzz_1e21_V_per_m2": 4.06, "asymmetry": 0.58, "Vzz_axis": "at 43° to its shortest bond (to Ni)"}}}, "structure": {"cell": {"a": 4.592, "b": 13.866, "c": 4.573, "beta": 106.62}, "sites": [["Fe", "4e", 0, 0.152, 0.25], ["Ni", "4e", 0, 0.3502, 0.25], ["Pt", "4e", 0, 0.5551, 0.25], ["Pt", "4e", 0, 0.7477, 0.25], ["Pt", "4e", 0, 0.9422, 0.25]], "relaxed_in": "r²SCAN", "starting_structure": "a calculated one from the Alexandria database"}, "ground_state": {"method": "r²SCAN", "program": "our DFT code", "energy_above_hull_meV_per_atom": 52, "magnetic_order": "ferromagnetic"}, "notes_on_the_results": {"notes": ["By Löwdin's projections in our DFT code, Pt1's d orbitals hold 9.01 electrons, and dxy + dx²−y² − (dxz + dyz)/2 − dz² is +0.04, with z along the axis of Vzz; Pt2's d orbitals hold 9.04 electrons, and dxy + dx²−y² − (dxz + dyz)/2 − dz² is −0.09, with z along the axis of Vzz; Pt3's d orbitals hold 9.05 electrons, and dxy + dx²−y² − (dxz + dyz)/2 − dz² is −0.05, with z along the axis of Vzz. These counts move charge from anions to cations, so they compare only between sites with like neighbours, and to about 0.03 electron. A positive imbalance makes Vzz more positive, but uneven p orbitals, which aren't counted, often outweigh it.", "The gradient at Pt1, Pt2 and Pt3 is what is left of large parts that cancel.", "The gradient at Ni is less sure than the known error says. In our repeats of gradients over 0.3 × 10²¹ V/m² that passed our other checks, our DFT code's and VASP's sizes differed by over a quarter at 17 of 48 sites of Ni, against 4% of the sites of most other elements.", "At Fe and Ni, a coarser mesh of k-points may change the gradient by up to a quarter, or by 0.04 × 10²¹ V/m² where it is small.", "We haven't compared a gradient at Pt1, Pt2 and Pt3 with measurement, so the known error doesn't cover it."]}, "run_times": {"this_property": ["Our DFT code, r²SCAN single point with electric field gradients (10 atoms, 2,700 k-points, spin-polarised): 4.1 min on 16 vCPUs (Intel Xeon).", "Our DFT code, r²SCAN single point with electric field gradients on a coarser k-mesh as a check (10 atoms, 1,600 k-points, spin-polarised): 3.7 min on 16 vCPUs (Intel Xeon).", "Our DFT code, r²SCAN single point (10 atoms, 675 k-points, spin-polarised): 75 s on 16 vCPUs (AMD EPYC).", "Together these used 2.4 vCPU-hours."]}}